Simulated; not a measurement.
{"formula": "Sr4MnTiO8", "space_group": "Cmmm", "property": "vacancy", "of": {"defect": "Sr vacancy", "site": ["Sr", "4i", 0, 0.3544, 0], "charge": 0}, "method": {"name": "r²SCAN+U (U = 1.7 eV on Mn and 1.4 eV on Ti) supercell, relaxed in a fixed cell", "program": "dft", "known_error": ""}, "notes": ["It is in an antiferromagnetic supercell of 84 atoms that repeats every 10.3 Å.", "In the compound the chemical potential of Sr is at most its element's, and wherever it is lower, the vacancy costs less by as much.", "Only the neutral defect was calculated, though in a crystal with a gap a charged one may cost less.", "An element's sites are numbered in the order in which the structure lists them.", "The remaining notes are on the crystal's structure and ground state.", "In our tests on oxides, the gap in r²SCAN with a U missed measured ones by 0.5 eV on average, and was about as often too wide as too narrow.", "r²SCAN+U can choose the wrong magnetic order, or give one to a crystal that really has none."], "caution": "Some of these results are doubtful; see the notes after them.", "values": {"formation_energy_with_its_atom_put_in_its_element_eV": 9.26, "element_as": "fcc Sr (space group Fm-3m, ferromagnetic in r²SCAN, unlike the real metal; the moments lower that metal by about 8 meV per Sr atom)", "change_of_net_moment_muB": 2.0}, "structure": {"cell": {"a": 5.424, "b": 12.557, "c": 5.423}, "sites": [["Sr", "4i", 0, 0.3544, 0], ["Sr", "4j", 0, 0.1445, 0.5], ["Mn", "2a", 0, 0, 0], ["Ti", "2c", 0.5, 0, 0.5], ["O", "4i", 0, 0.1553, 0], ["O", "4j", 0, 0.342, 0.5], ["O", "8o", 0.2466, 0, 0.2461]], "relaxed_in": "r²SCAN+U (U = 1.7 eV on Mn and 1.4 eV on Ti)", "starting_structure": "a calculated one, made by putting other elements into a structure from the Materials Project or the Crystallography Open Database and relaxing it with the learned potential PET-OMat"}, "ground_state": {"method": "r²SCAN+U", "program": "dft", "energy_above_hull_meV_per_atom": 0, "magnetic_order": "antiferromagnetic"}, "notes_on_the_results": {"notes": ["Of the sites that DFT relaxed, the cheapest is Sr1.", "Relaxing moves the nearest atoms: 9 O by 0.03 to 0.18 Å outwards.", "The crystal's gap in r²SCAN+U is 2.13 eV, and the vacancy leaves 2.0 holes in the valence band or near it. Electrons or holes crowd the band of so small a cell, and an estimate of that, 0.05 eV, has been taken off the energy.", "If Sr's charge in the crystal is +2, as was assumed, its vacancy leaves two holes. A U can hold them on single atoms, so relaxations were started with them on chosen atoms, and with none chosen. In the lowest, no single atom with a U takes up much of them. Every start ended in that state. No start put a lone hole on a single anion. Other placements may be lower.", "A learned potential (PET-OMat) gave DFT its first guesses, and found no other low minimum by pushing the atoms around this vacancy. Two further starting structures for DFT, on one of the sites, had a new bond between two of the vacancy's anions. Those gave no clearly lower form. Also relaxed: Sr2, 0.08 eV higher (its largest move is O's 0.19 Å); Sr1 from a starting structure with bonded anions, 0.38 eV higher (its largest move is O's 0.90 Å and its shortest new contact is O–O at 1.47 Å); Sr1 from a starting structure with bonded anions, 1.10 eV higher (its largest move is O's 0.70 Å and its shortest new contact is O–O at 1.47 Å)."]}, "run_times": {"this_property": ["The learned potential PET-OMat, relaxations of a supercell with a vacancy (83 atoms, 2 defect positions): 82 s on 16 vCPUs (AMD EPYC).", "r²SCAN+U relaxation in a fixed cell, 13 runs (6 k-points, spin-polarised): from 51 s (84 atoms, 5 steps) to 3.5 min (83 atoms, 10 steps) on 16 vCPUs, summing to 24 min.", "r²SCAN+U single point (28 atoms, 18 k-points, spin-polarised): 28 s on 4 vCPUs (AMD EPYC).", "r²SCAN+U single point, 3 runs (spin-polarised): from 15 s (28 atoms, 54 k-points) to 2.1 min (83 atoms, 18 k-points) on 16 vCPUs (AMD EPYC), summing to 4.4 min.", "Together these used 7.9 vCPU-hours.", "Its runs, timed or not, include those on the perfect crystal, but not any shared ones behind its element's energy."]}}